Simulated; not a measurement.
{"formula": "Pd3Bi2S2", "space_group": "C2/m", "property": "pair of antisites", "of": {"defect": "Bi and Pd on each other's sites", "charge": 0}, "method": {"name": "r²SCAN supercell, relaxed in a fixed cell", "program": "dft", "known_error": "It wasn't checked against measurement; in our tests larger cells changed it by up to 0.52 eV, and may change it by more where the two atoms aren't neighbours or leave their sites."}, "notes": ["Two nearby atoms of unlike elements, from among Bi and Pd, were exchanged in a supercell of 56 atoms that repeats every 11.8 Å, and all atoms were relaxed in the fixed cell.", "An element's sites are numbered in the order in which the structure lists them.", "The values leave out spin–orbit coupling.", "The remaining notes are on the crystal's structure and ground state.", "A real form can lie above another if it is made at high pressure or temperature. DFT can also misrank two forms, as r²SCAN puts rutile above anatase, and hcp Co above bcc."], "caution": "The crystal's structure or ground state is in some doubt; see the notes after the results.", "structure": {"cell": {"a": 11.916, "b": 8.387, "c": 8.335, "beta": 134.25}, "sites": [["Pd", "4e", 0.25, 0.25, 0], ["Pd", "4g", 0, 0.2227, 0], ["Pd", "4i", 0.4728, 0, 0.6948], ["Bi", "4i", 0.2474, 0, 0.2366], ["Bi", "4i", 0.2802, 0, 0.783], ["S", "8j", 0.0225, 0.2206, 0.3032]], "relaxed_in": "r²SCAN", "starting_structure": "a calculated one from the Materials Project"}, "values": {"energy_to_exchange_two_nearby_atoms_eV": 2.04}, "ground_state": {"method": "r²SCAN", "program": "dft", "energy_above_hull_meV_per_atom": 11, "magnetic_order": "none"}, "notes_on_the_results": {"notes": ["The cheapest pair that stays exchanged is Bi2–Pd1 (2.95 Å), whose exchange takes 2.04 eV.", "The mean distance to the atoms that were nearest to each site goes from 2.98 to 2.78 Å with Pd on Bi2's site (1 Bi and 5 Pd, which end at 2.68 to 2.90 Å) and from 2.35 to 2.77 Å with Bi on Pd1's site (2 S). The distances that shorten by 0.4 Å or more, to under 3.6 Å, are 1 Bi–Pd from 3.75 to 2.97 Å, 1 Pd–S from 3.89 to 3.45 Å and 1 S–S from 3.95 to 3.49 Å. One Pd atom moves by 0.7 Å.", "A learned potential (PET-OMat) gave DFT its first guesses, and found no other low minimum by pushing the atoms around this pair, leaving aside any in which it goes back. Also relaxed: Bi2–Pd3 (3.12 Å) from its first guess, 0.14 eV higher; Bi2–Pd2 (2.99 Å), 0.23 eV higher; Bi2–Pd3 (3.12 Å) from a pushed guess, 0.26 eV higher; Bi1–Pd1 (5.21 Å), 0.86 eV higher; Bi1–Pd3 (5.30 Å), 0.90 eV higher; Bi1–Pd1 (5.25 Å), 1.03 eV higher; Bi1–Pd3 (5.19 Å), 1.04 eV higher; Bi1–Pd2 (5.31 Å), 1.07 eV higher; Bi1–Pd2 (5.16 Å), 1.28 eV higher. Part of that comparison is only on the relaxation's coarser k-points. Bi1–Pd1 (2.89 Å), Bi1–Pd3 (2.74 Å), Bi1–Pd2 (2.82 Å), Bi2–Pd3 (2.86 Å) and Bi1–Pd3 (2.96 Å) don't count, since on relaxing one of the two atoms goes back to its own site. But the exchange of Bi1–Pd1 (2.89 Å) then leaves another defect, with an atom of Pd 2.8 Å from the nearest Pd site. That takes only about 0.8 eV, on the relaxation's k-points and with no further check, so the crystal may disorder more easily than its swap suggests.", "The remaining notes are on the crystal's structure and ground state.", "The crystal lies 11 meV per atom above another structure of this formula, one from the Materials Project in space group I2_13."]}, "run_times": {"this_property": ["The learned potential PET-OMat, relaxations of a supercell with an antisite pair, 2 runs (56 atoms): 59 s (8 defect positions) and 94 s (6 defect positions) on 16 vCPUs (AMD EPYC).", "r²SCAN relaxation in a fixed cell, 17 runs (56 atoms, 16 k-points): from 65 s (5 steps) to 7.4 min (20 steps) on 16 vCPUs (Intel Xeon), summing to 51 min.", "r²SCAN single point, 35 runs: from 26 s (14 atoms, 500 k-points) to 7.6 min (56 atoms, 5×5×5 k-mesh) on 16 vCPUs (Intel Xeon), summing to 83 min.", "r²SCAN single point (14 atoms, 4×4×4 k-mesh): 21 s on 4 vCPUs (Intel Xeon).", "Together these used 36 vCPU-hours.", "Its runs, timed or not, include those on the perfect crystal."]}}